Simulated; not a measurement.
{"material": "amorphous In₆₅Ge₂₂Zn₁₃ oxide", "nominal_atomic_percent": {"Ge": 8.64, "In": 25.54, "O": 60.71, "Zn": 5.11}, "how_its_cells_were_made": "The learned potential PET-MAD-S 1.6 cooled 6 melts of about 102 atoms (starting temperature 3100 to 4000 K) at 69 to 89 K/ps, with its pressure corrected to DFT's, to 45% of their starting temperature, and then to 300 K in a few ps. VASP, in r²SCAN+rVV10 without spin, then relaxed each glass's atoms and volume at 0 K. Springs kept the hot anions from pairing. So fast a quench leaves more disorder than a real glass has, and the composition may really crystallise or unmix.", "cell": "Number 1 of 6. One cell's values scatter about the glass's.", "atoms_in_the_cell": {"Ge": 9, "In": 26, "O": 62, "Zn": 5}, "structure": {"method": "A learned potential's quench, last relaxed in r²SCAN+rVV10 by our DFT code.", "cubic_cell_side_angstrom": 11.031, "positions_angstrom": {"Ge": [[2.29, 7.71, 0.8], [9.52, 6.25, 6.52], [8.05, 7.54, 1.16], [6.22, 0.15, 0.95], [9.33, 0.86, 0.37], [2.53, 1.97, 7.33], [2.38, 1.89, 10.45], [5.89, 4.7, 10.61], [5.89, 2.97, 2.21]], "In": [[8.91, 11.0, 3.38], [5.45, 2.99, 7.27], [8.97, 7.21, 3.83], [8.37, 6.4, 9.27], [5.31, 6.57, 2.5], [3.48, 8.66, 6.83], [7.72, 0.31, 6.26], [0.01, 9.39, 6.03], [3.23, 0.7, 4.74], [0.04, 4.04, 8.38], [5.22, 8.16, 10.1], [10.63, 1.45, 5.76], [2.03, 7.45, 3.77], [10.8, 0.15, 8.75], [3.26, 5.01, 8.93], [3.47, 3.82, 4.06], [5.63, 9.08, 4.32], [3.29, 10.32, 1.69], [0.84, 7.45, 8.74], [0.11, 4.85, 4.01], [8.83, 4.21, 1.27], [0.8, 2.02, 2.51], [10.65, 8.95, 0.96], [5.89, 5.77, 5.76], [1.56, 4.46, 0.74], [8.25, 2.6, 8.96]], "O": [[6.32, 7.73, 1.01], [10.71, 10.67, 4.39], [2.56, 6.78, 7.82], [10.78, 4.23, 1.95], [0.93, 7.84, 10.75], [1.83, 8.45, 5.56], [3.57, 2.49, 5.77], [4.44, 4.85, 7.2], [4.29, 10.2, 5.48], [0.44, 2.83, 4.45], [3.2, 3.46, 10.41], [2.63, 6.18, 1.5], [9.17, 7.75, 10.87], [9.64, 7.84, 5.67], [3.99, 8.1, 3.21], [5.24, 7.71, 6.15], [5.91, 10.42, 10.42], [4.07, 1.56, 8.13], [9.12, 4.5, 8.83], [10.0, 1.15, 2.05], [0.77, 9.43, 8.06], [0.03, 5.29, 6.59], [7.51, 5.36, 10.91], [2.33, 3.47, 2.41], [8.45, 6.12, 2.11], [1.98, 3.66, 7.57], [4.77, 5.99, 10.1], [6.64, 3.88, 5.83], [5.99, 1.88, 0.81], [4.96, 5.22, 3.95], [7.04, 8.02, 9.2], [7.75, 6.34, 7.01], [8.73, 0.46, 9.65], [0.06, 6.86, 3.36], [1.18, 5.25, 9.77], [3.33, 0.51, 10.96], [7.54, 3.34, 2.71], [6.82, 9.96, 7.41], [1.65, 0.8, 6.3], [2.28, 0.53, 2.97], [8.97, 8.75, 2.26], [9.97, 7.07, 8.13], [8.96, 2.57, 11.0], [2.14, 5.43, 4.59], [4.87, 2.32, 3.41], [10.27, 2.18, 7.86], [9.14, 5.25, 4.88], [6.17, 3.53, 9.37], [8.7, 1.66, 4.88], [0.96, 2.31, 0.34], [5.3, 10.46, 2.25], [1.56, 8.87, 1.98], [10.72, 10.76, 10.96], [6.8, 7.34, 3.92], [9.73, 10.82, 6.93], [1.64, 1.35, 8.91], [4.06, 9.21, 8.7], [3.67, 8.65, 0.37], [7.96, 11.0, 1.25], [7.03, 1.7, 7.6], [7.34, 10.27, 4.48], [5.4, 4.47, 1.3]], "Zn": [[7.47, 10.1, 9.17], [4.33, 11.02, 9.23], [6.9, 8.13, 7.17], [2.11, 5.47, 6.45], [8.04, 3.48, 4.66]]}}, "density": {"method": "The volume that VASP's r²SCAN+rVV10 gave after the learned potential's quench.", "known_error": "It was 4% from the measured density (root mean square) in 45 oxide glasses and dense films.", "g_per_cm3": 6.13}, "thermal_conductivity": {"method": "Calculated by the harmonic theory of Allen and Feldman, in r²SCAN+rVV10 without spin, by our plane-wave PAW DFT code. That relaxed the cell's atoms again at its volume, to 0.003 eV/Å, and found its force constants by perturbation theory, at 500 eV and Γ. They were interpolated to 4×4×4 wavevectors, with the long-ranged forces of the Born charges. A mode's diffusivity sums its couplings to the others by the heat flux, and we gave that sum's delta function a Gaussian's standard deviation of 0.97 meV, which is four spacings of the lower half of the modes. The modes have Bose–Einstein statistics, and the structure is frozen at every temperature. Anharmonicity, the long free paths of sound waves, any electrons' heat and a film's interfaces are left out.", "known_error": "It usually reads low, and it failed its check on films. For about 55 bulk oxide glasses at room temperature, it gave a median 0.8 of the measured value, and 0.65 to 1.1 for eight in ten. About a quarter of those were measured as diffusivities, which we multiplied by our own heat capacities. For 19 oxide and nitride films the median was 0.8 too, but that range was 0.5 to 1.6, and it predicted the changes between one laboratory's films no better than assuming none. In–Zn and In–Ga–Zn oxides read 0.45 to 0.75, and no oxide of Hf or Zr could be checked. Other temperatures are nearly unchecked, and the cold values can be much lower still, as Si₃N₄'s was at 100 K.", "at_300_k_w_per_m_k": 0.691, "along_x_y_and_z_at_300_k_w_per_m_k": [0.65, 0.669, 0.754], "by_temperature_w_per_m_k": {"100 K": 0.413, "150 K": 0.528, "200 K": 0.604, "250 K": 0.655, "300 K": 0.691, "400 K": 0.734, "500 K": 0.758, "600 K": 0.772}}, "dielectric_response": {"method": "Perturbation theory in r²SCAN+rVV10 by our DFT code, on a shifted 2×2×2 mesh, with the ions' part from the harmonic modes at Γ. One soft mode can dominate that part in a cell.", "known_error": "These weren't themselves checked against measurements. In 356 oxide cells both constants were a median 2% above those of a method in VASP, whose static constant erred by about 25% against measured oxides. That one was 1.6 to 1.8 times too high for five of nine films with much La or Zr, and only 0.4 to 0.6 of the four highest measured constants, those of Nb₂O₅, SrTa₂O₆, LaLuO₃ and a bismuth borate.", "electronic_dielectric_constant": 4.11, "static_dielectric_constant": 14.0, "mean_born_charges_e": {"Ge": 3.42, "In": 3.25, "O": -2.03, "Zn": 2.16}}, "run_times": ["r²SCAN+rVV10 relaxation, perturbation theory with a field and Allen–Feldman sums in our DFT code (102 atoms): 778 s on 16 vCPUs (AMD EPYC)."]}